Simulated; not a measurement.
{"property": "energy of a planar fault in a random alloy", "host": "GaAs", "host_structure": "zinc-blende", "alloy": "GaAs(1−x)P(x) at x = 0.5", "fault": "intrinsic stacking fault on (1 1 1)", "series": ["The intrinsic stacking fault on (1 1 1) in zinc-blende GaAs(1−x)P(x)"], "definition": "The energy is the excess over the same cell before it slips, for each unit of area. It's the mean over six planes, each slipped in turn in its three directions, with no atoms changing places, and so with no segregation. The alloy is taken as random, in the host's structure, and needn't be stable so.", "method": "r²SCAN, with plane waves and PAW, in a leaning periodic cell of 144 atoms with no vacuum, and one fault in its 19 Å. The cell is a special quasirandom one of our own making, with as many guests in each plane, annealed so that their pairs, and the changes in those on slipping, are near a random alloy's. Its volume and atoms were relaxed. After each slip the atoms and the cell's height relaxed again. The plane waves faded out smoothly about a cutoff of 390 eV, with Gaussian smearing of 0.02 eV, and energies are taken to zero width. It was relaxed on 2×2×1 k-points, and its energy is on 3×3×1. The DFT code's search for lower electronic states ran on each final structure, and included magnetic ones. HSE06 and PBEsol repeated every slip as single points on r²SCAN's structures, at 300 and 300 eV. The structures were scaled by 0.999 for PBEsol, which brings the pure host to that functional's own volume. HSE06 took the coarser mesh, and its energies add r²SCAN's change from that to the finer one. There is no spin–orbit coupling, and no vibration or temperature. r²SCAN took 3 such cells, from different seeds, and the energy is their mean. The other methods took the first alone, and add r²SCAN's change from that to the mean. The details below are the first's.", "known_errors": "The changes from the pure host missed their check against six measured alloys, of Cu, Ag, Ni and Ge. All fell, as measured, but five fell too far, and the median error was 91% (19 mJ/m²). In Cu that can take the energy below zero, where the measured ones stay positive. The one semiconductor was GeSi, whose measured change is within its own error. Real alloys needn't be random. Denser k-meshes moved three metallic alloys' energies by about 2 mJ/m² or less, which is up to a third of a small one. Six pure metals in this short cell were within 3 mJ/m² of their own records, which is 16% for Ag. Dilute cells from different seeds can be alike, and then understate the error.", "fault_energy_mJ_per_m2": {"r2SCAN": 47.5, "HSE06": 39.9, "PBEsol": 40.8}, "agreement": "The methods agree on the sign. They span 7.6, or 18% of their mean size.", "by_cell_r2SCAN_mJ_per_m2": [47.4, 47.6, 47.4], "by_slip_mJ_per_m2": {"r2SCAN": [48.1, 48.2, 46.8, 46.0, 48.8, 44.9, 48.2, 46.3, 47.5, 46.8, 45.1, 48.5, 48.2, 47.7, 47.8, 48.0, 46.9, 48.9], "HSE06": [40.5, 40.7, 39.2, 38.4, 41.3, 37.4, 40.7, 38.8, 39.9, 39.2, 37.6, 41.0, 40.7, 40.1, 40.3, 40.5, 39.4, 41.4], "PBEsol": [41.4, 41.6, 40.2, 39.3, 42.3, 38.3, 41.7, 39.6, 40.8, 40.1, 38.4, 42.0, 41.6, 41.0, 41.2, 41.5, 40.3, 42.3]}, "standard_deviation_of_single_slips_r2SCAN_mJ_per_m2": 1.2, "at_the_fault_r2SCAN": {"on_the_coarser_mesh_mJ_per_m2": 47.4, "expansion_along_the_normal_ang": 0.033, "bonds_across_a_plane": {"As–Ga": {"count": 18.0, "mean_ang": 2.445}, "Ga–P": {"count": 18.0, "mean_ang": 2.375}}}, "before_the_slip_r2SCAN": {"a_ang": 5.559, "a_over_the_host's": 0.9807, "bonds_in_the_cell": {"As–Ga": {"count": 144.0, "mean_ang": 2.441}, "Ga–P": {"count": 144.0, "mean_ang": 2.374}}, "mean_bader_charges_e": {"Ga": 0.85, "P": -0.91, "As": -0.78}, "cell_ang": [[11.792, -6.808, 0.0], [0.0, 13.616, 0.0], [0.0, 0.0, 19.256]], "atoms_ang": ["Ga 1.901 1.095 0.430", "Ga 3.930 4.587 0.359", "Ga 5.907 1.142 0.391", "Ga 7.928 4.584 0.367", "Ga 9.841 1.213 0.461", "Ga -0.052 11.382 0.362", "Ga 2.010 7.916 0.445", "Ga 3.982 -2.321 0.443", "Ga 5.917 7.927 0.349", "Ga 7.874 -2.334 0.359", "Ga 9.804 -5.673 0.399", "Ga -0.079 4.524 0.446", "P 1.930 1.121 2.793", "As 3.895 4.537 2.786", "As 5.908 1.123 2.823", "As 7.899 4.546 2.814", "P 9.858 1.141 2.836", "As 0.000 11.350 2.804", "P 1.956 7.949 2.824", "P 3.916 -2.297 2.816", "As 5.890 7.964 2.798", "As 7.884 -2.280 2.800", "P 9.835 -5.663 2.794", "P -0.020 4.541 2.812", "Ga 3.868 2.232 3.571", "Ga 5.883 5.671 3.600", "Ga 7.929 2.248 3.660", "Ga 9.853 5.741 3.660", "Ga 0.007 9.046 3.634", "Ga 2.004 -1.116 3.572", "Ga 3.878 9.089 3.654", "Ga 5.851 -1.190 3.593", "Ga 7.912 -4.562 3.643", "Ga 9.867 -1.104 3.612", "Ga -0.009 2.271 3.556", "Ga 1.908 5.704 3.566", "As 3.930 2.258 6.010", "As 5.913 5.699 6.027", "P 7.914 2.274 6.027", "P 9.835 5.663 6.030", "P -0.011 9.077 6.017", "As 1.957 -1.170 6.022", "P 3.924 9.077 6.041", "As 5.910 -1.159 6.030", "P 7.868 -4.538 6.012", "P 9.825 -1.110 5.985", "As -0.033 2.259 6.003", "As 1.938 5.714 6.006", "Ga -0.043 -0.041 6.853", "Ga 1.949 3.426 6.824", "Ga 3.926 -0.020 6.877", "Ga 5.957 3.383 6.785", "Ga 7.914 0.025 6.777", "Ga 9.847 3.409 6.822", "Ga -0.067 6.843 6.805", "Ga 1.952 10.140 6.842", "Ga 3.922 6.857 6.858", "Ga 5.904 -3.467 6.832", "Ga 7.932 6.839 6.784", "Ga 9.773 -3.350 6.774", "P 0.013 -0.048 9.222", "As 1.970 3.411 9.257", "P 3.911 -0.031 9.232", "As 5.902 3.404 9.221", "As 7.864 -0.006 9.222", "P 9.861 3.406 9.217", "As -0.001 6.840 9.251", "P 1.955 10.210 9.219", "P 3.917 6.848 9.235", "P 5.875 -3.416 9.209", "As 7.876 6.809 9.214", "As 9.813 -3.408 9.221", "Ga 1.956 1.075 9.986", "Ga 3.948 4.618 10.057", "Ga 5.841 1.100 10.006", "Ga 7.927 4.507 10.015", "Ga 9.819 1.194 10.088", "Ga 0.006 11.329 10.031", "Ga 2.001 7.992 10.051", "Ga 3.915 -2.289 9.947", "Ga 5.859 7.964 9.988", "Ga 7.804 -2.308 10.059", "Ga 9.894 -5.711 10.019", "Ga -0.018 4.549 10.097", "As 1.939 1.147 12.423", "P 3.923 4.575 12.430", "As 5.919 1.130 12.439", "As 7.884 4.527 12.462", "P 9.851 1.129 12.460", "P -0.013 11.313 12.421", "P 1.935 7.942 12.424", "As 3.911 -2.291 12.394", "As 5.880 7.939 12.425", "P 7.880 -2.257 12.431", "As 9.847 -5.668 12.458", "P -0.006 4.567 12.464", "Ga 3.929 2.323 13.195", "Ga 5.864 5.653 13.280", "Ga 7.933 2.236 13.276", "Ga 9.883 5.648 13.299", "Ga -0.002 9.071 13.233", "Ga 1.905 -1.161 13.211", "Ga 3.867 9.037 13.220", "Ga 5.925 -1.180 13.217", "Ga 7.854 -4.485 13.229", "Ga 9.834 -1.127 13.232", "Ga -0.005 2.345 13.286", "Ga 1.960 5.691 13.179", "As 3.930 2.295 15.629", "P 5.918 5.667 15.656", "P 7.907 2.282 15.639", "P 9.834 5.654 15.676", "P -0.034 9.081 15.617", "As 1.907 -1.143 15.648", "As 3.921 9.053 15.656", "As 5.929 -1.133 15.651", "As 7.884 -4.540 15.671", "P 9.838 -1.126 15.620", "P -0.029 2.277 15.658", "As 1.956 5.681 15.626", "Ga -0.071 0.041 16.480", "Ga 1.899 3.382 16.435", "Ga 3.920 -0.007 16.430", "Ga 5.962 3.420 16.393", "Ga 7.933 0.043 16.412", "Ga 9.840 3.404 16.447", "Ga -0.046 6.848 16.403", "Ga 1.901 10.162 16.439", "Ga 3.973 6.761 16.490", "Ga 5.896 -3.407 16.512", "Ga 7.879 6.754 16.451", "Ga 9.872 -3.357 16.474", "P -0.048 0.016 18.859", "As 1.924 3.400 18.869", "As 3.916 -0.023 18.872", "As 5.931 3.435 18.826", "As 7.902 -0.004 18.850", "P 9.832 3.422 18.831", "As -0.007 6.819 18.862", "As 1.957 10.204 18.871", "P 3.952 6.822 18.859", "P 5.908 -3.433 18.871", "P 7.877 6.816 18.833", "P 9.824 -3.429 18.853"]}, "run_times": ["r²SCAN relaxation of the perfect crystal, in the DFT code (2 atoms): 9 s on 8 vCPUs (AMD EPYC).", "r²SCAN relaxation and single point of the perfect alloy, in the DFT code, 3 runs (144 atoms): 441 to 585 s each on 16 vCPUs (AMD EPYC).", "r²SCAN relaxation and single point of the alloy, slipped on one plane, in the DFT code, 54 runs (144 atoms): 361 to 692 s each on 16 vCPUs (AMD EPYC).", "HSE06 single points on r²SCAN's structures, in the DFT code (144 atoms): 225 s on one H200.", "PBEsol search for the perfect crystal's volume, in the DFT code (2 atoms): 3 s on 8 vCPUs (AMD EPYC).", "PBEsol single points on r²SCAN's structures, in the DFT code, 19 runs (144 atoms): 117 to 176 s each on 16 vCPUs (AMD EPYC)."]}